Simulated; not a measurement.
{"material": "A free film of wurtzite (P6₃mc) GaN with (10-10) faces, 3 layers of cations thick, at its crystal's own lattice, bare", "series": ["A free film of wurtzite (P6₃mc) GaN with (10-10) faces, at its crystal's own lattice, bare. What changes is the thickness.", "A free film of a compound in the phase wurtzite (P6₃mc) with (10-10) faces, 3 layers of cations thick, at its crystal's own lattice, bare. What changes is the compound."], "method": "Plane-wave PAW DFT in VASP 6.6.1, with static nuclei and a 600 eV cutoff, on a neutral periodic film of Ga6N6 with 14 Å of vacuum and a dipole correction. It was cut from the crystal's r²SCAN+rVV10 structure (indexed on a cell of 3.185, 3.185 and 5.188 Å at 90.0°, 90.0° and 120.0°), with a face of 3.185 × 5.188 Å at 90.0°. Energies are on a 3×3 k-mesh that is shifted off Γ. Levels are on a 6×4 one with Γ, which can miss a band's edge, and so are HSE06's energies, as differences from r²SCAN+rVV10's. One-shot HSE06 is HSE06's energy and levels on r²SCAN+rVV10's orbitals, without self-consistency. There is no vibrational energy, substrate or electrode. The learned potential PET-MAD, with an electrostatic term of ours, relaxed 240 arrangements of a face on 2 cuts of the crystal, with the inside held, and then 28 whole films. It also relaxed 3 starts made from the forms that like films take at another thickness or strain, in a smaller cell or in a like compound. With steps from PET-MAD, r²SCAN+rVV10 relaxed 1 structure. No larger cell was searched, and no other phase unless this film or a like one fell into it. Every atom was free, with no symmetry. The other functionals' values are single points on that structure and on its crystal's. By our own marks, a film keeps its phase if at most a twentieth of its middle layers' bonds break, as few are new, and as vectors they lie within 0.28 Å of the crystal's on average. A bond that moves by over 1.2 Å counts as broken.", "known_errors": ["r²SCAN+rVV10's bare surface energies, as means over Wulff shapes, against 17 measured on oxides, nearly all by calorimetry on powders: 28% off on average (our mark is 25%), and 7 are too large in size; the changes between them are 79% off (mark 50%), and 37 of 49 go the right way. This missed our marks. The measurements disagree too: monoclinic ZrO2 has 3.45 J/m² by its heat of solution (Radha et al., 2009), and 1.93 by that of adsorbing water (Drazin and Castro, 2015).", "r²SCAN+rVV10's shifts of the outer atoms, against 18 from diffraction on TiO2, Al2O3, MgO and ZnO: 64% off on average (our mark is 40%), and 12 are too large in size; 16 of 18 have the right sign. This missed our marks.", "The crystals' ionisation energies in HSE06, one-shot or self-consistent, against 9 from photoemission on oxides and GaN: 7% off on average (our mark is 10%), and 3 are too large in size; the changes between them are 71% off (mark 50%), and 24 of 27 go the right way. This missed our marks.", "A search with twice the effort, from another seed, found a lower form, by over 0.02 J/m², in 0 of 40 bare films that keep their phase. The largest gain was 0.00 J/m², or 0% of their mean surface energy.", "The records give the forms so found, but a film with no such start may have missed as much.", "In PBEsol, Quantum ESPRESSO's energies for each area differ from VASP's by 1.1% on average, in 82 of our bare films.", "On average over the 22 of our bare GaN films that had both, one-shot HSE06 differs from self-consistent HSE06 by 0.2% in the energy for each area, +0.15 eV (+2.4%) in the ionisation energy and -0.00 eV (-0.1%) in the gap."], "thickness_at_the_crystal's_density_nm": 0.83, "r²SCAN+rVV10_phase": "Of the 16 bonds that its middle has as cut, it has broken 0, and it has made 0 new. As vectors they lie 0.15 Å from the crystal's. The coordination there is 3.9. So it keeps its phase.", "energies": {"about": "The film's energy over that of its crystal, for the area of its two faces, so it's their mean.", "surface_energy_J_per_m2": {"r²SCAN+rVV10": 2.061, "r²SCAN": 1.846, "PBEsol": 1.742, "LDA": 1.887, "one-shot HSE06": 1.761, "HSE06": 1.756, "spread_as_percent_of_the_main_value": 15}, "the_compound's_usual_phase": "wurtzite (P6₃mc)", "the_film's_energy_over_that_phase's_crystal_meV_per_cation": {"r²SCAN+rVV10": 708.5, "r²SCAN": 634.6, "PBEsol": 599.0, "LDA": 648.6, "one-shot HSE06": 605.2, "HSE06": 603.5}}, "r²SCAN+rVV10_stress": {"about": "The film's stress beyond its crystal's, as the mean of its two faces. It's positive where a face would shrink, and x is along the cell's first axis.", "surface_stress_N_per_m": {"xx": -1.96, "yy": -1.29, "xy": 0.0}}, "r²SCAN+rVV10_polarisation": {"cations'_mean_shift_against_the_anions_along_x_y_and_the_normal_A": {"in_the_crystal": [0.0, 0.64, 0.0], "in_the_film's_middle": [0.0, 0.652, 0.0]}, "about_that_shift": "The film's is the crystal's, plus the mean change in each middle cation's offset from the centre of the 5 anions that are its nearest in the unstrained crystal.", "that_shift_in_the_middle_along_the_crystal's_as_percent_of_it": 102}, "levels_eV": {"the_top's_vacuum_over_the_bottom's": {"r²SCAN+rVV10": 0.0, "r²SCAN": 0.0, "PBEsol": 0.0, "LDA": 0.0, "HSE06": 0.0}, "about_the_edges": "Against the vacuum beside each face. The film's own edges are its last filled and first empty levels, wherever in the film they lie. The crystal's edges are those of the bulk, placed by the mean potential at the middle layers' cations, so they leave out surface states and confinement.", "the_film's_own_edges": {"r²SCAN+rVV10": {"top": {"ionisation_energy": 5.89, "electron_affinity": 3.97}, "bottom": {"ionisation_energy": 5.89, "electron_affinity": 3.98}, "gap": 1.92}, "one-shot HSE06": {"top": {"ionisation_energy": 6.47, "electron_affinity": 3.67}, "bottom": {"ionisation_energy": 6.48, "electron_affinity": 3.68}, "gap": 2.8}, "HSE06": {"top": {"ionisation_energy": 6.3, "electron_affinity": 3.53}, "bottom": {"ionisation_energy": 6.31, "electron_affinity": 3.53}, "gap": 2.77}}, "the_crystal's_edges": {"r²SCAN+rVV10": {"top": {"ionisation_energy": 6.12, "electron_affinity": 3.84}, "bottom": {"ionisation_energy": 6.12, "electron_affinity": 3.84}, "gap": 2.28}, "one-shot HSE06": {"top": {"ionisation_energy": 6.66, "electron_affinity": 3.51}, "bottom": {"ionisation_energy": 6.67, "electron_affinity": 3.51}, "gap": 3.16}, "HSE06": {"top": {"ionisation_energy": 6.51, "electron_affinity": 3.32}, "bottom": {"ionisation_energy": 6.51, "electron_affinity": 3.32}, "gap": 3.19}}}, "r²SCAN+rVV10_structure": {"about": "Coordinations are Hoppe's effective ones, with their weighted bond lengths. An anion's charge is Bader's, with its hydrogens'. A face's anions are those down to 1.2 Å under its outer layer of cations.", "space_group_within_0.05_A": "Pmn2_1", "its_cut_leaves_two_like_faces": true, "the_crystal": {"coordination": 4.0, "bond_A": 1.949, "bader_charge_e": 1.62, "anions": ["2 N on 4 cations at 1.95 Å, -1.62 e"]}, "layers_of_cations_from_the_top": {"coordination": [3.4, 3.9, 3.4], "bond_A": [1.9, 1.949, 1.9], "bader_charge_e": [1.58, 1.6, 1.58]}, "spacings_between_them_A": [2.672, 2.672], "their_changes_from_the_crystal's_percent": [-3.1, -3.1], "each_face's_anions_and_any_foreign_ones_inside": {"top": ["1 N on 3 cations at 1.86 Å, -1.54 e", "1 N on 4 cations at 1.94 Å, -1.59 e"], "bottom": ["1 N on 3 cations at 1.86 Å, -1.54 e", "1 N on 4 cations at 1.94 Å, -1.59 e"]}, "cell_A": [[3.185, 0.0, 0.0], [0.0, 5.188, 0.0], [0.0, 0.0, 20.4]], "fractional_positions": {"N": "0.5003 0.8787 0.6568; 0.0002 0.3740 0.6133; 0.0002 0.8787 0.5227; 0.5002 0.3786 0.4773; 0.5001 0.8740 0.3867; 0.0001 0.3787 0.3432", "Ga": "0.5002 0.5325 0.6439; 0.0003 0.9992 0.6181; 0.0002 0.5035 0.5193; 0.5002 0.0034 0.4807; 0.5001 0.4991 0.3820; 0.0002 0.0325 0.3561"}}, "run_times": ["a crystal's r²SCAN+rVV10 relaxation in VASP, with steps from PET-MAD, 4 runs (2 to 4 atoms): 209 to 715 s each on 8 vCPUs (AMD EPYC).", "a search of the faces with the learned potential PET-MAD, 3 runs (12 atoms): 67 to 116 s each on 16 vCPUs (AMD EPYC, Intel Xeon).", "a film's r²SCAN+rVV10 relaxation in VASP, with steps from PET-MAD (12 atoms): 207 s on 8 vCPUs (AMD EPYC).", "relaxations with the learned potential PET-MAD, 2 runs (12 atoms): 18 to 29 s each on 8 vCPUs (AMD EPYC, Intel Xeon).", "a film's single points in VASP, in r²SCAN+rVV10, r²SCAN, PBEsol and the LDA, with Bader's charges by critic2 (12 atoms): 369 s on 8 vCPUs (AMD EPYC).", "a film's one-shot HSE06 single point in VASP, after one in r²SCAN+rVV10 (12 atoms): 233 s on 16 vCPUs (AMD EPYC).", "a film's HSE06 single point in VASP, after one in r²SCAN+rVV10 (12 atoms): 1,522 s on 16 vCPUs (AMD EPYC).", "a crystal's single points in VASP, in r²SCAN+rVV10, r²SCAN, PBEsol and the LDA, with Bader's charges by critic2, 2 runs (4 atoms): 149 to 286 s each on 8 vCPUs (AMD EPYC).", "a crystal's one-shot HSE06 single point in VASP, after one in r²SCAN+rVV10, 2 runs (4 atoms): 320 to 373 s each on 8 vCPUs (AMD EPYC).", "a crystal's HSE06 single point in VASP, after one in r²SCAN+rVV10, 2 runs (4 atoms): 1,666 to 1,927 s each on 32 vCPUs (AMD EPYC).", "a crystal's r²SCAN+rVV10 relaxation in VASP, with steps from PET-MAD (8 atoms): 533 s on 16 vCPUs (AMD EPYC)."]}